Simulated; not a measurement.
{"formula": "C4H24B2MgN4", "space_group": "P2_12_12", "property": "refractive index and optical absorption", "method": {"name": "r²SCAN+rVV10 by independent particles, moved to HSE06's gap, without excitons, local fields, phonons or spin–orbit coupling", "program": "dft", "known_error": "In our tests on three crystals of molecules or rare-gas atoms the refractive index was 6 to 9% too high, partly because their relaxed cells are denser than the measured ones."}, "notes": ["The onsets rest on HSE06's gap, which is too narrow in such crystals, and leave out excitons, which lower a real edge and so take back much of that error, or reverse it. In our two tests, that gap lay 0.3 and 0.4 eV above the measured edge of absorption.", "The remaining notes are on the crystal's structure and ground state.", "In a crystal of molecules, the gap in r²SCAN+rVV10 was typically 35 to 45% narrower than by G₀W₀ in our tests."], "values": {"refractive_index_at_long_wavelengths": 1.59, "electronic_permittivity": 2.52, "refractive_index_at_589_nm": 1.6, "birefringence_at_long_wavelengths": 0.008, "birefringence_at_589_nm": 0.009, "abbe_number": 60, "onset_of_direct_absorption_at_1_per_μm_eV": 7.75, "onset_above_band_gap_eV": 0.14, "onset_of_direct_absorption_at_10_per_μm_eV": 8.02, "direct_absorption_at_589_nm_per_μm": 0, "efficiency_of_an_ideal_solar_cell_0.5_μm_thick_by_direct_absorption_percent": 0.0}, "structure": {"cell": {"a": 8.363, "b": 9.002, "c": 6.974}, "sites": [["N", "4c", 0.146, 0.1224, 0.3225], ["N", "4c", 0.137, 0.7969, 0.1299], ["H", "4c", 0.0123, 0.389, 0.7533], ["H", "4c", 0.0671, 0.9058, 0.6748], ["H", "4c", 0.1019, 0.0628, 0.8695], ["H", "4c", 0.1181, 0.5102, 0.9577], ["H", "4c", 0.1313, 0.3403, 0.4478], ["H", "4c", 0.127, 0.0805, 0.4565], ["H", "4c", 0.1171, 0.7315, 0.0127], ["H", "4c", 0.1488, 0.3338, 0.1956], ["H", "4c", 0.1265, 0.5978, 0.2973], ["H", "4c", 0.1403, 0.7664, 0.4271], ["H", "4c", 0.2433, 0.3177, 0.8651], ["H", "4c", 0.2343, 0.6142, 0.7033], ["Mg", "2a", 0, 0, 0.1197], ["B", "2a", 0, 0, 0.77], ["B", "2b", 0, 0.5, 0.8551], ["C", "4c", 0.094, 0.2796, 0.3193], ["C", "4c", 0.0866, 0.7136, 0.3016]], "relaxed_in": "r²SCAN+rVV10", "starting_structure": "a measured one from the Crystallography Open Database"}, "ground_state": {"method": "r²SCAN+rVV10", "program": "dft", "energy_above_hull_meV_per_atom": 162, "magnetic_order": "none"}, "notes_on_the_results": {"notes": ["Every transition is moved up by 1.02 eV, which makes the least direct gap 7.66 eV, as in HSE06. The band gap in HSE06 is 7.60 eV, and without phonons nothing is absorbed between the two.", "The transition across r²SCAN+rVV10's least direct gap, at Γ, is weak: its Kane energy 2|p|²/m is 0.24 eV, as a mean over polarisations (0.73 along a, 0.00 along b and 0.00 along c). The first transition at that point whose mean Kane energy is 1 eV or more lies 0.89 eV higher.", "Some polarisation reaches 1 per μm at 7.72 eV, and at 7.94 eV all of them do, a spread of 0.22 eV. By axis, it is first reached at 7.76 eV along a, 7.72 eV along b and 7.94 eV along c.", "Up to 15 eV, the mean ε₂, smoothed by 0.1 eV, has peaks of 3.2 at 9.7 eV and 2.9 at 11.9 eV.", "The remaining notes are on the crystal's structure and ground state.", "Its volume ends 11% smaller than in the measured structure from which it began. The calculation leaves out thermal and zero-point expansion."]}, "run_times": {"this_property": ["HSE06 single point with band energies (70 atoms, 12 k-points, bands at 8 k-points): 38 s on 16 vCPUs (AMD EPYC).", "r²SCAN+rVV10 single point with independent-particle optics (70 atoms, 36 k-points, 236 bands, k·p interpolation between the k-points): 48 s on 16 vCPUs (AMD EPYC).", "r²SCAN+rVV10 single point with independent-particle optics (70 atoms, 36 k-points, 1 k-point for the optics, 116 empty bands): 29 s on 16 vCPUs (AMD EPYC).", "Together these used 31 vCPU-minutes."]}}